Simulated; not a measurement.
{"formula": "Ti2Ni2IrPtGa2", "space_group": "Pm", "property": "Bader charges", "method": {"name": "r²SCAN, with Bader's analysis of the density", "program": "our DFT code", "known_error": "In our tests on over 100 crystals, our DFT code's and VASP's mean charges of an element differed by 0.01 e in the median, and by about 0.3 e at most, in perchlorates, where our DFT code's match a calculation with all the electrons."}, "notes": ["A Bader charge is not an oxidation state: in a salt it's usually smaller, and in an alloy it also counts how the atoms share the space.", "Our own script averages the atoms' charges, and gives any maximum of the density on a bond between two like atoms of a non-metal or metalloid to those atoms.", "Electrons between the atoms, as in an electride, count as an atom's unless the density has a maximum there.", "The values leave out spin–orbit coupling."], "caution": "The crystal's structure or ground state is in some doubt; see the notes after the results.", "values": {"mean_charges_e": {"Ti": 1.5, "Ni": -0.32, "Ir": -1.5, "Pt": -1.44, "Ga": 0.29}, "mean_basin_volumes_Å3": {"Ti": 9.2, "Ni": 12.7, "Ir": 20.4, "Pt": 20.3, "Ga": 12.4}}, "structure": {"cell": {"a": 4.51, "b": 4.427, "c": 5.473, "beta": 90.44}, "sites": [["Ti", "1a", 0, 0, 0], ["Ti", "1b", 0.3772, 0.5, 0.4882], ["Ni", "1a", 0.503, 0, 0.744], ["Ni", "1b", 0.8614, 0.5, 0.2462], ["Ir", "1a", 0.4918, 0, 0.2441], ["Pt", "1b", 0.8807, 0.5, 0.747], ["Ga", "1a", 0.9856, 0, 0.4944], ["Ga", "1b", 0.3877, 0.5, 0.9941]], "relaxed_in": "r²SCAN", "starting_structure": "a calculated one from the Open Quantum Materials Database"}, "ground_state": {"method": "r²SCAN", "program": "our DFT code", "energy_above_hull_meV_per_atom": 21, "magnetic_order": "ferromagnetic", "kind_of_order_is_decided_in_this_method": false}, "notes_on_the_results": {"notes": ["The remaining notes are on the crystal's structure and ground state.", "The crystal's relaxation began in space group P-4m2 with 8 atoms in the primitive cell, and didn't keep that symmetry.", "The magnetic order is undecided, since the lowest states are too close to rank with confidence. DFT often gives a metal weak moments that the real one lacks, so this one's may not be real."]}, "run_times": {"this_property": ["Our DFT code, r²SCAN single point with Bader charges (8 atoms, 768 k-points, spin-polarised): 18 min on 4 vCPUs (Intel Xeon)."]}}